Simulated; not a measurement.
{"formula": "V2FeRh", "space_group": "Pmma", "property": "relaxed structure and formation energy", "method": {"name": "r²SCAN", "program": "dft", "known_error": "On magnetic metals in our tests, it missed measured formation enthalpies by 0.08 eV per atom and volumes by 2% on average. Its competing phases and elements may have used any of our builds. Put on one zero, their energies agreed within 0.13 meV per atom in nine of ten, but about one magnetic run in fifty ended in another state."}, "notes": ["A learned potential took the relaxation's first steps, and DFT finished it. No distortion of lower symmetry was looked for, except any that an order of spins or orbitals brings, so the crystal may be unstable against one.", "The hull is built from a list of measured and predicted phases of these elements, in the same method. Most of those were relaxed by a learned potential and then loosely by DFT, which in a few left the potential's cell as it was.", "In our tests the cohesive energies of 22 transition metals missed by 0.4 eV per atom on average, and a compound carries its elements' errors in proportion.", "The states at the Fermi level are averaged over about 0.1 eV.", "A label such as V1 counts that element's sites, in the structure's order.", "The formation energy is relative to bcc V, ferromagnetic bcc Fe and fcc Rh.", "Our list of phases has no other structure of this formula, so none was compared.", "r²SCAN puts the magnetic metals Cr, Fe and Co too low in energy beside many of their compounds, so one that has been made can seem unstable, most of all where that element is among its competing phases. In our tests, the formation energies of CoSb, Co₂P, Zr₂Co, HfCo₂, FeGe, FeSi and Cr₃Si lay about 0.1 to 0.2 eV per atom above measured ones, but those of Pt's alloys with Cr or Fe (CrPt₃, FePt, FePt₃ and Fe₃Pt) lay about as far below.", "r²SCAN can give a metal moments that are too large, or that the real one lacks, and can choose the wrong order."], "caution": "Some of these results are doubtful; see the notes after them.", "structure": {"cell": {"a": 4.296, "b": 2.875, "c": 8.595}, "sites": [["V", "2e", 0.25, 0, 0.1228], ["V", "2e", 0.25, 0, 0.6494], ["Fe", "2f", 0.25, 0.5, 0.8826], ["Rh", "2f", 0.25, 0.5, 0.3899]], "relaxed_in": "r²SCAN", "before_relaxation": {"source": "a calculated one from the Alexandria database", "space_group": "Pmma", "cell": {"a": 3.993, "b": 3.39, "c": 7.566}, "sites": [["V", "2e", 0.25, 0, 0.1067], ["V", "2e", 0.25, 0, 0.6548], ["Fe", "2f", 0.25, 0.5, 0.8752], ["Rh", "2f", 0.25, 0.5, 0.3739]]}}, "values": {"formation_energy_eV_per_atom": -0.184, "energy_above_hull_meV_per_atom": 124, "cohesive_energy_eV_per_atom": 5.05, "band_gap_eV": 0.0, "states_at_fermi_level_per_eV_per_atom": 0.83, "unenhanced_sommerfeld_coefficient_mJ_per_K2_per_mol_of_atoms": 1.96, "density_g_per_cm3": 8.16, "volume_Å3_per_atom": 13.27, "magnetic_order": "antiferromagnetic", "kind_of_order_is_decided_in_this_method": false, "net_moment_μB_per_formula_unit": 0.0, "dimensions_of_bonding": 3, "is_polar": false, "nearest_neighbours_Å": {"V–Fe": 2.47, "V–Rh": 2.61}, "neighbours": {"V1": "6 Fe (2 at 2.52 and 4 at 2.58 Å), 2 Rh at 2.71 Å and 6 V (2 at 2.87, 2 at 2.91 and 2 at 3.01 Å)", "V2": "2 Fe at 2.47 Å, 6 Rh (4 at 2.61 and 2 at 2.65 Å) and 4 V (2 at 2.87 and 2 at 2.91 Å) [distorted anticuboctahedron]", "Fe": "8 V (2 at 2.47, 2 at 2.52 and 4 at 2.58 Å) and 4 Fe (2 at 2.87 and 2 at 2.95 Å)", "Rh": "8 V (4 at 2.61, 2 at 2.65 and 2 at 2.71 Å) and 4 Rh (2 at 2.86 and 2 at 2.87 Å)"}, "shortest_distances_of_other_pairs_Å": {"Fe–Rh": 3.18}, "lowest_mixture_of_other_formulas": [{"formula": "VFe3", "space_group": "Immm", "share_of_atoms": 0.333, "formation_energy_eV_per_atom": -0.115, "structure_is_from": "our own calculations"}, {"formula": "V3Rh", "space_group": "Pm-3n", "share_of_atoms": 0.333, "formation_energy_eV_per_atom": -0.365, "structure_is_from": "the Materials Project"}, {"formula": "VRh", "space_group": "Cmmm", "share_of_atoms": 0.333, "formation_energy_eV_per_atom": -0.442, "structure_is_from": "the Materials Project"}], "energy_above_that_mixture_meV_per_atom": 124}, "notes_on_the_results": {"notes": ["The crystal's relaxation moved far from the starting structure.", "The magnetic order is undecided, since the lowest states are too close to rank with confidence."]}, "run_times": {"relaxation_and_ground_state": ["The learned potential PET-OMat, first guess at the structure, which DFT may not use (8 atoms): 9 s on 4 vCPUs (AMD EPYC).", "r²SCAN single point, 2 runs (8 atoms, spin-polarised): 64 s (100 k-points) and 2.0 min (336 k-points, light settings) on 4 vCPUs (Intel Xeon).", "r²SCAN single point, 5 runs (16 atoms, spin-polarised, light settings): from 33 s (168 k-points) to 68 s (144 k-points) on 16 vCPUs (Intel Xeon), summing to 4.1 min.", "r²SCAN relaxation, 4 runs (spin-polarised): from 20 s (8 atoms, 324 k-points, 5 steps) to 43 s (8 atoms, 360 k-points, 16 steps) on 16 vCPUs (Intel Xeon), summing to 2.2 min.", "r²SCAN single point, 37 runs (light settings): from 21 s (8 atoms, 288 k-points) to 2.5 min (8 atoms, 288 k-points, spin-polarised) on 4 vCPUs (Intel Xeon), summing to 38 min.", "r²SCAN single point, 14 runs (spin-polarised): from 16 s to 44 s (both of those: 16 atoms, 144 k-points, light settings) on 16 vCPUs, summing to 6.5 min.", "r²SCAN single point with band energies (16 atoms, 384 k-points, bands at 220 k-points, spin-polarised): 63 s on 16 vCPUs (Intel Xeon).", "Together these used 6.4 vCPU-hours."]}}